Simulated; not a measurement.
{"formula": "La3Ni4", "space_group": "Immm", "property": "relaxed structure and formation energy", "method": {"name": "r²SCAN", "program": "dft", "known_error": "On alloys and other crystals with few anions or none in our tests, it missed measured formation enthalpies by 0.05 eV per atom and volumes by 1.5% on average. Its competing phases and elements may have used any of our builds. Put on one zero, their energies agreed within 0.13 meV per atom in nine of ten, but about one magnetic run in fifty ended in another state."}, "notes": ["A learned potential took the relaxation's first steps, and DFT finished it. No distortion of lower symmetry was looked for, except any that an order of spins or orbitals brings, so the crystal may be unstable against one.", "The hull is built from a list of measured and predicted phases of these elements, in the same method. Most of those were relaxed by a learned potential and then loosely by DFT, which in a few left the potential's cell as it was.", "In our tests the cohesive energies of 22 transition metals missed by 0.4 eV per atom on average, and a compound carries its elements' errors in proportion.", "The states at the Fermi level are averaged over about 0.1 eV.", "A label such as La1 counts that element's sites, in the structure's order.", "The formation energy is relative to double hcp La and ferromagnetic fcc Ni."], "structure": {"cell": {"a": 4.003, "b": 4.115, "c": 18.041}, "sites": [["La", "2a", 0, 0, 0], ["La", "4j", 0.5, 0, 0.3209], ["Ni", "4i", 0, 0, 0.4345], ["Ni", "4j", 0.5, 0, 0.1385]], "relaxed_in": "r²SCAN", "before_relaxation": {"source": "a guess, made by putting other elements into another crystal's structure, and relaxing or resizing it with learned potentials", "space_group": "Immm", "cell": {"a": 4.005, "b": 4.072, "c": 18.225}, "sites": [["La", "2a", 0, 0, 0], ["La", "4j", 0.5, 0, 0.3211], ["Ni", "4i", 0, 0, 0.4355], ["Ni", "4j", 0.5, 0, 0.1394]]}}, "values": {"formation_energy_eV_per_atom": -0.259, "energy_above_hull_meV_per_atom": 10, "cohesive_energy_eV_per_atom": 4.6, "band_gap_eV": 0.0, "states_at_fermi_level_per_eV_per_atom": 0.82, "unenhanced_sommerfeld_coefficient_mJ_per_K2_per_mol_of_atoms": 1.93, "density_g_per_cm3": 7.28, "volume_Å3_per_atom": 21.23, "magnetic_order": "none", "dimensions_of_bonding": 3, "is_polar": false, "nearest_neighbours_Å": {"Ni–Ni": 2.36, "La–Ni": 2.86}, "neighbours": {"La1": "12 Ni (8 at 3.10 and 4 at 3.20 Å) and 8 La (4 at 3.83, 2 at 4.00 and 2 at 4.11 Å)", "La2": "7 Ni (2 at 2.86, 4 at 2.96 and 1 at 3.29 Å) and 10 La at 3.83 to 4.11 Å", "Ni1": "3 Ni (1 at 2.36 and 2 at 2.44 Å) and 6 La (2 at 2.86 and 4 at 3.10 Å)", "Ni2": "2 Ni at 2.44 Å (115° apart) and 7 La (4 at 2.96, 2 at 3.20 and 1 at 3.29 Å)"}, "lowest_mixture_of_other_formulas": [{"formula": "LaNi", "space_group": "Cmcm", "share_of_atoms": 0.635, "formation_energy_eV_per_atom": -0.264, "structure_is_from": "the Materials Project"}, {"formula": "La7Ni16", "space_group": "I-42m", "share_of_atoms": 0.365, "formation_energy_eV_per_atom": -0.278, "structure_is_from": "the Materials Project"}], "energy_above_that_mixture_meV_per_atom": 10}, "notes_on_the_results": {"notes": ["Another structure of this formula, one from Alexandria in space group Cmcm, lies 5 meV per atom below the crystal. That structure has a formation energy of −0.265 eV per atom and 20.0 Å³ per atom, and is listed with 14 atoms in its primitive cell. On its own mesh of k-points, that structure's gap is zero in r²SCAN.", "The relaxed crystal is itself among the listed phases, one built by analogy with a form of Ac₃Ni₄.", "No lower state came from starting with parallel or opposed spins."]}, "run_times": {"relaxation_and_ground_state": ["The learned potential PET-OMat, first guess at the structure, which DFT may not use (7 atoms): 10 s on 4 vCPUs (AMD EPYC).", "r²SCAN single point, 9 runs (7 atoms): from 9 s (243 k-points, light settings) to 29 s (243 k-points, spin-polarised, light settings) on 4 vCPUs (AMD EPYC), summing to 2.9 min.", "r²SCAN single point, 4 runs (14 atoms, spin-polarised, light settings): from 19 s (128 k-points) to 25 s (144 k-points) on 16 vCPUs (AMD EPYC), summing to 87 s.", "r²SCAN relaxation (7 atoms, 240 k-points, 7 steps): 29 s on 4 vCPUs (AMD EPYC).", "r²SCAN single point with band energies (7 atoms, 320 k-points, bands at 282 k-points): 14 s on 16 vCPUs (AMD EPYC).", "Together these used 41 vCPU-minutes."]}}